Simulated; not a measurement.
{"formula": "Ba2Rh4Sb3As", "space_group": "P-4m2", "property": "electric field gradients and quadrupole couplings", "method": {"name": "r²SCAN", "program": "dft", "known_error": "In our tests on 74 crystals, none a known magnet or with a U, 83 quadrupole couplings lay typically 10% from the measured ones, but small ones can be far off, and in four salts with nearly degenerate d orbitals Fe's Mössbauer splittings were mostly 1.6 to 3 times too large."}, "notes": ["The gradients are for atoms at rest. Vzz is the tensor's principal value of largest size. A coupling is the size of eQVzz/h, for the isotope's tabulated quadrupole moment Q (Stone, IAEA, INDC(NDS)-0833, 2021). A site's number counts its element's sites in the structure's order.", "Spin–orbit coupling is left out, which can move the gradients at and beside Sb. In our tests it moved some heavy elements' by next to nothing, and Bi's in Bi₂Se₃ by over half.", "The gradients are those of the magnetic state, whose order, uneven filling of the orbitals or slight distortion can give a site a gradient or an asymmetry that the structure's symmetry forbids. Where it makes a site's atoms differ, the largest is given. An NQR line leaves out the hyperfine field of that order, which would split it.", "The remaining notes are on the crystal's structure and ground state.", "The magnetic orders were compared without spin–orbit coupling, which is strong on Rh, and can change which is lowest."], "caution": "Some of these results are doubtful; see the notes after them.", "values": {"sites": {"Ba": {"Vzz_1e21_V_per_m2": -0.89, "asymmetry": 0.91, "isotope": "137Ba", "quadrupole_coupling_size_MHz": 5.1, "highest_NQR_line_MHz": 2.88}, "Rh1": {"Vzz_1e21_V_per_m2": -2.08, "asymmetry": 0.0}, "Rh2": {"Vzz_1e21_V_per_m2": -1.96, "asymmetry": 0.0}, "Rh3": {"Vzz_1e21_V_per_m2": -3.8, "asymmetry": 0.22}, "Sb1": {"Vzz_1e21_V_per_m2": -20.5, "asymmetry": 0.0, "isotope": "121Sb", "quadrupole_coupling_size_MHz": 269, "highest_NQR_line_MHz": 80.7}, "Sb2": {"Vzz_1e21_V_per_m2": -0.87, "asymmetry": 0.08, "isotope": "121Sb", "quadrupole_coupling_size_MHz": 11.4, "highest_NQR_line_MHz": 3.42}, "As": {"Vzz_1e21_V_per_m2": -12.6, "asymmetry": 0.0, "Vzz_axis": "along c", "isotope": "75As", "quadrupole_coupling_size_MHz": 94.8, "highest_NQR_line_MHz": 47.4}}}, "structure": {"cell": {"a": 4.621, "c": 10.538}, "sites": [["Ba", "2g", 0, 0.5, 0.2579], ["Rh", "1a", 0, 0, 0], ["Rh", "1b", 0.5, 0.5, 0], ["Rh", "2g", 0, 0.5, 0.6121], ["Sb", "1c", 0.5, 0.5, 0.5], ["Sb", "2g", 0, 0.5, 0.8725], ["As", "1d", 0, 0, 0.5]], "relaxed_in": "r²SCAN", "starting_structure": "a calculated one from the Alexandria database"}, "ground_state": {"method": "r²SCAN", "program": "dft", "energy_above_hull_meV_per_atom": 72, "magnetic_order": "ferromagnetic", "kind_of_order_is_decided_in_this_method": false}, "notes_on_the_results": {"notes": ["By Löwdin's projections, As's p orbital along the axis of Vzz holds 1.29 electrons, and the two across it 1.09 each on average. These counts move charge from anions to cations, so they compare only between sites with like neighbours, and to about 0.03 electron. In our tests an imbalance of under 0.2 electron followed the gradient poorly.", "At Ba, Rh1, Rh2, Rh3, Sb1 and Sb2, a coarser mesh of k-points may change the gradient by up to a quarter, or by 0.04 × 10²¹ V/m² where it is small.", "Where the asymmetry is near 1, Vzz's sign and axis say little.", "The remaining notes are on the crystal's structure and ground state.", "The magnetic order is undecided, since the lowest states are too close to rank with confidence. DFT often gives a metal weak moments that the real one lacks, so this one's may not be real."]}, "run_times": {"this_property": ["r²SCAN single point with electric field gradients, 2 runs (10 atoms, spin-polarised): 47 s (784 k-points) and 1.9 min (1,800 k-points) on 16 vCPUs (AMD EPYC).", "r²SCAN single point (10 atoms, 512 k-points, spin-polarised): 58 s on 16 vCPUs (AMD EPYC).", "Together these used 58 vCPU-minutes."]}}